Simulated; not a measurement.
{"formula": "Mo2IrB2", "space_group": "Pnnm", "property": "electric field gradients and quadrupole couplings", "method": {"name": "r²SCAN", "program": "dft", "known_error": "These runs use's own PAW data, which differ from the ground state's."}, "notes": ["The gradients are for atoms at rest. Vzz is the tensor's principal value of largest size. A coupling is the size of eQVzz/h, for the isotope's tabulated quadrupole moment Q (Stone, IAEA, INDC(NDS)-0833, 2021). A site's number counts its element's sites in the structure's order.", "Spin–orbit coupling is left out, which can move the gradients at and beside Ir. In our tests it moved some heavy elements' by next to nothing, and Bi's in Bi₂Se₃ by over half."], "caution": "Some of these results are doubtful; see the notes after them.", "values": {"sites": {"Mo1": {"Vzz_1e21_V_per_m2": -3.52, "asymmetry": 0.79, "isotope": "95Mo", "quadrupole_coupling_size_MHz": 1.87, "highest_NQR_line_MHz": 0.512}, "Mo2": {"Vzz_1e21_V_per_m2": -0.77, "asymmetry": 0.82, "isotope": "95Mo", "quadrupole_coupling_size_MHz": 0.409, "highest_NQR_line_MHz": 0.111}, "Ir": {"Vzz_1e21_V_per_m2": -4.11, "asymmetry": 0.07, "Vzz_axis": "at 53° to its shortest bond (to B)", "isotope": "191Ir", "quadrupole_coupling_size_MHz": 81.2, "highest_NQR_line_MHz": 40.6}, "B1": {"Vzz_1e21_V_per_m2": -0.47, "asymmetry": 0.07, "isotope": "11B", "quadrupole_coupling_size_MHz": 0.462, "highest_NQR_line_MHz": 0.231}, "B2": {"Vzz_1e21_V_per_m2": -0.29, "asymmetry": 0.19, "isotope": "11B", "quadrupole_coupling_size_MHz": 0.286, "highest_NQR_line_MHz": 0.144}}}, "structure": {"cell": {"a": 7.352, "b": 9.397, "c": 3.239}, "sites": [["Mo", "4g", 0.0717, 0.1381, 0], ["Mo", "4g", 0.3108, 0.8686, 0], ["Ir", "4g", 0.1214, 0.6107, 0], ["B", "4g", 0.376, 0.2619, 0], ["B", "4g", 0.3829, 0.4598, 0]], "relaxed_in": "r²SCAN", "starting_structure": "a measured one from the Crystallography Open Database"}, "ground_state": {"method": "r²SCAN", "program": "dft", "energy_above_hull_meV_per_atom": 43, "magnetic_order": "none"}, "notes_on_the_results": {"notes": ["Among the atoms of Ir, Vzz lies along 2 different directions.", "By Löwdin's projections in the DFT code, Ir's d orbitals hold 7.81 electrons, and dxy + dx²−y² − (dxz + dyz)/2 − dz² is +0.11, with z along the axis of Vzz. These counts move charge from anions to cations, so they compare only between sites with like neighbours, and to about 0.03 electron. A positive imbalance makes Vzz more positive, but uneven p orbitals, which aren't counted, often outweigh it.", "The gradient at Ir is less sure than the known error says.", "At Mo1, Mo2, B1 and B2, a coarser mesh of k-points may change the gradient by up to a quarter, or by 0.04 × 10²¹ V/m² where it is small.", "Where the asymmetry is near 1, Vzz's sign and axis say little."]}, "run_times": {"this_property": ["r²SCAN single point with electric field gradients (20 atoms, 840 k-points): 90 s on 4 vCPUs (Intel Xeon).", "r²SCAN single point with electric field gradients on a coarser k-mesh as a check (20 atoms, 400 k-points): 87 s on 4 vCPUs (Intel Xeon).", "r²SCAN single point (20 atoms, 400 k-points): 22 s on 16 vCPUs (AMD EPYC).", "Together these used 18 vCPU-minutes."]}}